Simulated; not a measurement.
{"formula": "Rb3Ac3PuS8", "space_group": "R-3m", "property": "effective masses", "method": {"name": "r²SCAN+rVV10 without spin–orbit coupling or phonons, as the bare bands' conductivity masses, averaged over each edge's carriers at 300 K", "program": "The DFT code and BoltzTraP2 26.3.1", "known_error": "We have no test on magnets or on bands as narrow as its electrons', whose masses depend strongly on the functional, and whose real carriers often hop as small polarons."}, "notes": ["A carrier's mass is the harmonic mean over directions.", "The distance to the next band is the least at one k-point, among the states within 0.1 eV of the edge.", "The masses are averaged over magnetic domains.", "A density-of-states mass is that of one band with both spins which would hold as many carriers.", "The moments are held in their order, which a real crystal may have lost at 300 K. Another order, even of nearly the same energy, can halve or double a heavy mass.", "Values are capped at 50 mₑ. A heavier mass is only rough, and the interpolation's noise can make it far too light.", "In reality an actinide's 5f bands are much changed by spin–orbit coupling and by correlation, which are left out, so the figures for any edge that is made of them are only a rough guide.", "Coordinates of k are in the reciprocal axes of the conventional cell.", "The remaining notes are on the crystal's structure and ground state.", "A partly filled 5f shell has several states in r²SCAN, and a calculation can end in one that is up to 0.1 eV per atom above the lowest, with another gap and another ranking of the magnetic orders.", "r²SCAN puts the filled 5f levels of plutonium too high and the empty ones too low, so the real gap may be much wider than r²SCAN's.", "r²SCAN+rVV10 can choose the wrong magnetic order, or give one to a crystal that really has none."], "caution": "Some of these results are doubtful; see the notes after them.", "structure": {"cell": {"a": 8.697, "c": 23.019}, "sites": [["Rb", "9d", 0.5, 0, 0.5], ["Ac", "9e", 0.5, 0, 0], ["Pu", "3a", 0, 0, 0], ["S", "6c", 0, 0, 0.264], ["S", "18h", 0.153, 0.847, 0.0636]], "relaxed_in": "r²SCAN+rVV10", "starting_structure": "a calculated one from the Alexandria database"}, "values": {"electron_mass_mₑ": 19, "electron_masses_by_direction_mₑ": {"in the ab plane": 13, "along c": "over 50"}, "electron_density_of_states_mass_mₑ": 8.4, "effective_density_of_conduction_states_at_300_K_per_cm3": 6.1e+20, "conduction_bottom_at": "zone-boundary point k = (0, 0.5, 1)", "distance_to_the_next_conduction_band_of_its_spin_eV": 0.1, "distance_to_the_conduction_bottom_of_the_other_spin_eV": 1.14, "hole_mass_mₑ": 1.6, "hole_masses_by_direction_mₑ": {"in the ab plane": 1.1, "along c": 11}, "hole_density_of_states_mass_mₑ": 1.7, "effective_density_of_valence_states_at_300_K_per_cm3": 5.4e+19, "valence_top_at": "Γ", "distance_to_the_next_valence_band_of_its_spin_eV": 0.02, "distance_to_the_valence_top_of_the_other_spin_eV": 0.51}, "ground_state": {"method": "r²SCAN+rVV10", "program": "dft", "energy_above_hull_meV_per_atom": 47, "magnetic_order": "ferromagnetic", "kind_of_order_is_decided_in_this_method": false}, "notes_on_the_results": {"notes": ["Electrons, whose edge lies at the zone-boundary point k = (0, 0.5, 1): 13.3 mₑ in the ab plane and 170 along c, with a harmonic mean of 19.2. Their density-of-states mass, that of one band with both spins which would hold as many carriers as all their valleys do, is 8.40 mₑ. At the edge's own wavevector, the next band of its spin lies 0.16 eV higher. Among the states within 0.1 eV of the edge, that vertical distance falls to about 0.10 eV. The other spin's edge lies about 1.14 eV higher.", "The gap of these bands, 0.90 eV, is well under HSE06's, 2.02, so their edges may be other states than the real ones, or have other shapes.", "The remaining notes are on the crystal's structure and ground state.", "The ground state's moments on plutonium are the spins alone, without the orbital moments that spin–orbit coupling brings. The real moments on plutonium, and their order, may be quite different, or they may vanish.", "The magnetic order is undecided, since the lowest states are too close to rank with confidence.", "The gap depends on the order: in r²SCAN+rVV10 and on the same k-points, another state, with opposed spins and no net moment, has a gap that is 0.09 eV wider."]}, "run_times": {"this_property": ["r²SCAN+rVV10 single point with band energies, 5 runs (15 atoms, 84 k-points, spin-polarised): from 1.9 min (bands at 39 k-points) to 5.0 min (bands at 320 k-points) on 16 vCPUs (Intel Xeon), summing to 17 min.", "BoltzTraP2, band interpolation and Boltzmann transport (15 atoms, 7 bands, 522 irreducible k-points): 7 s on 4 vCPUs (Intel Xeon).", "Together these used 4.6 vCPU-hours."]}}